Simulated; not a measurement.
{"step": "CH3CH2CH2CH2* → CH3CH2CH2CH* + H*", "face": "Al₃Ti(110)", "about": "Part of a network of reactions for the thermal atomic layer deposition of Al3Ti on itself. The slab was cut from the crystal at rev-vdW-DF2's lattice (a = 3.833, c = 8.610 Å), and is 8.1 Å thick, with its lowest 57% of atoms held and Al outermost. In rev-vdW-DF2 it had the lowest surface energy of 23 endings of 9 low-index faces that aren't polar, each in its smallest cell, at chemical potentials midway between those of the film's equilibria with its two neighbouring solids. In rev-vdW-DF2's tests of this slab with Cl, CO and an adatom, a finer k-mesh than the energies' moved an energy of adsorption by up to 0.03 eV (1.9%), a wider cell (where the site was the same) by 0.007 eV (0.5%), and more held layers by 0.07 eV (4.5%), where the percentages are of those energies' mean size.", "method": "Plane-wave PAW DFT in our DFT code. rev-vdW-DF2 made the structures and vibrations, from starts that learned potentials proposed, and r²SCAN+rVV10, optB88-vdW and RPBE are single points on those structures. optB88-vdW is close kin to rev-vdW-DF2, so their agreement shows little, and RPBE has no dispersion, so it binds large fragments too weakly. A star marks what is adsorbed. Each fragment is alone in its cell on a clean face, where a film that grows is crowded and rough. Energies are electronic, with no zero-point energy unless they say so. The slab is Al66Ti18, with its lowest 48 atoms held, in a cell of 1.40 nm² by 27.5 Å, with a dipole correction. Its k-mesh is 2×2 shifted for structures and 3×3 shifted for energies, which are extrapolated from a Gaussian smearing of 0.2 eV. Each energy had a search for lower electronic states. rev-vdW-DF2's also tested for a magnet, and the other methods have spin only where it found one. Wavenumbers are with the slab held still, so by the reduced mass the stretch of a bond to one of its atoms is too low, by up to about half where that atom is much the lighter. Reactants and products are each at their lowest found, and apart, from runs that aren't among those timed here. Atoms count as bonded within 1.22 times the sum of their covalent radii plus 0.1 Å, and hollows of different stacking aren't told apart.", "search": "The learned potential PET-MAD began 18 scans and 40 guesses with the bonds half made, and refined the lowest, which it also tried at 24 other places. Another learned potential climbed from 32 copies of the lowest tops. DFT tried 4 of the lowest paths, and a lower one may exist. Moves between sites and conformers are taken to be faster than the step. One calculator jumped between all these structures, which is the likely cause of any warning on its trajectory's energy.", "known_errors": ["Against 15 barriers of small molecules on Ru, Rh, Ir and NiAl, derived from measurements (three are those of functionals that match molecular beams, one of them RPBE), the mean absolute error was 0.41 eV (46% of the mean size) in rev-vdW-DF2, 0.50 (55%) in r²SCAN+rVV10, 0.35 (39%) in optB88-vdW and 0.16 (18%) in RPBE. On average rev-vdW-DF2 put the 7 from the gas 0.56 eV (77%) too low, the 5 splittings on the surface 0.29 eV (31%) too low and the 3 recombinations 0.28 eV (22%) too high. In rev-vdW-DF2, 29 differences between them of over 0.2 eV (0.87 on average) were 58% off, and 86% had the right sign. So rev-vdW-DF2 missed our pass mark (0.2 eV and 25%, with differences under 50% off and 85% right in sign). RPBE met it. Trends between faces are barely tested. No measured case had a halogen, a precursor or a large ligand, or was on Mo or a silicide.", "A random 162 steps were searched again on PET-MAD alone, about three times as hard and from another seed. In rev-vdW-DF2 its top was over 0.1 eV lower (about 14% of a typical barrier) in 24, and that much higher in 11. Only 10 of the lower ones were converged saddles that lead to the products, and those were at most 0.5 eV lower.", "As a test of the program alone, VASP made r²SCAN+rVV10 single points on the same structures for 1099 steps of smaller fragments without spin. Its barriers differed from our DFT code's by a mean 0.004 eV (0.6% of their mean size), and by at most 0.03."], "outcome": "The top is a saddle that was converged on DFT's forces, with a negative curvature along its mode. DFT relaxations from its two sides gave the structures before and after it. Those could stop at 0.05 eV/Å, so either may be a shelf and no true minimum.", "top_above_the_reactants_eV": {"rev-vdW-DF2": 1.05, "r²SCAN+rVV10": 1.01, "optB88-vdW": 1.15, "RPBE": 1.31, "range": "0.30 eV, 27% of their mean size (0.14 eV without RPBE)"}, "reaction_energy_eV": {"rev-vdW-DF2": 0.23, "r²SCAN+rVV10": 0.21, "optB88-vdW": 0.25, "RPBE": 0.55, "range": "0.34 eV, 110% of their mean size (0.04 eV without RPBE)", "signs": "agree"}, "rates": {"about": "By transition-state theory, at kT/h over the highest in free energy of the top and the two sides, with no tunnelling, diffusion or count of equivalent paths. Where two fragments meet, a constant is per site, and is to be multiplied by both coverages. The adsorbate's atoms vibrate harmonically on a rigid slab, with imaginary modes and those under 50 cm⁻¹ raised to that, which understates the entropy of what is loosely bound.", "°C": [200, 300, 400], "forward": {"rev-vdW-DF2_zero_point_change_to_the_top_eV": -0.18, "rev-vdW-DF2_prefactor_over_the_top_at_300_°C_per_s": "3.6e+12", "log10_rate_constant_per_s": {"rev-vdW-DF2": [3.3, 4.9, 6.1], "r²SCAN+rVV10": [3.6, 5.2, 6.4], "optB88-vdW": [2.1, 4.0, 5.3], "RPBE": [0.4, 2.6, 4.1], "range": [3.2, 2.6, 2.3], "range_without_RPBE": [1.5, 1.2, 1.1]}}, "backward": {"rev-vdW-DF2_zero_point_change_to_the_top_eV": -0.05, "rev-vdW-DF2_prefactor_over_the_top_at_300_°C_per_s": "1.5e+13", "log10_rate_constant_per_s": {"rev-vdW-DF2": [4.9, 6.4, 7.4], "r²SCAN+rVV10": [5.0, 6.5, 7.5], "optB88-vdW": [4.0, 5.6, 6.8], "RPBE": [5.4, 6.9, 7.9], "range": [1.4, 1.3, 1.1], "range_without_RPBE": [1.0, 0.9, 0.7]}}}, "in_rev-vdW-DF2": {"apart": {"CH3CH2CH2CH2*": "C to 1 Al", "CH3CH2CH2CH*": "C to 2 Al and 1 Ti; H to 1 Ti", "H*": "H to 2 Al and 1 Ti"}, "along_the_path": {"before": {"eV_against_the_top_on_the_structures_mesh": -1.06, "parting_C1–H2_Å": 1.1, "bonded": "C to 1 Al"}, "top": {"eV_against_the_top_on_the_structures_mesh": 0.0, "parting_C1–H2_Å": 1.7, "bonded": "C to 2 Al and 1 Ti; H to 1 Al and 1 Ti; H to 1 Al"}, "after": {"eV_against_the_top_on_the_structures_mesh": -0.67, "parting_C1–H2_Å": 2.88, "bonded": "C to 2 Al; H to 2 Al and 1 Ti"}}, "at_the_top": {"bonds_to_the_slab_Å": {"C1–Al(s)": [2.04, 2.17], "C1–Ti(s)": [2.46], "H2–Ti(s)": [1.85], "H2–Al(s)": [1.94], "H3–Al(s)": [1.91]}, "own_bonds_Å": {"C1–C4": 1.55, "C4–C7": 1.53, "C7–C10": 1.53}, "bader_charge_e": -1.72, "bader_charges_e": {"C1": -1.16, "C4": 0.05, "C7": 0.06, "C10": 0.02}, "work_function_eV": {"clean": 4.3, "with_it": 4.0}, "d_band_centre_of_the_bonded_atoms_when_clean_eV": 1.23, "largest_move_of_a_slab_atom_Å": 0.11, "wavenumbers_cm-1": "790i 30 47 93 124 177 241 306 334 403 449 513 738 754 835 862 925 1040 1047 1071 1198 1236 1289 1322 1361 1382 1406 1418 1427 1446 1456 2584 2845 2907 2922 2930 2947 2991 3009", "structure_Å": "C1 0.00 0.00 1.05; H2 0.63 1.50 0.54; H3 0.98 -0.28 1.55; C4 -0.76 0.59 2.26; H5 -1.72 1.00 1.91; H6 -0.18 1.45 2.66; C7 -1.02 -0.40 3.41; H8 -1.57 0.14 4.20; H9 -1.69 -1.20 3.05; C10 0.25 -1.02 4.00; H11 0.01 -1.63 4.88; H12 0.96 -0.24 4.31; H13 0.76 -1.67 3.28; Ti(s) 0.06 1.06 -1.17; Al(s) -1.34 -1.18 0.05; Al(s) 1.45 -1.17 -0.07; Al(s) 1.39 3.20 -0.01"}}, "run_times": ["a search for a fragment's poses with the learned potential PET-MAD (97 atoms): 439 s on 16 vCPUs (AMD EPYC).", "a search for a step's saddles with the learned potential PET-MAD (97 atoms): 1,097 s on 16 vCPUs (AMD EPYC).", "rev-vdW-DF2 search for a saddle and its ends in our DFT code, with the learned potential PET-MAD choosing the steps, 2 runs (97 atoms): 461 to 2,220 s each on 16 vCPUs (AMD EPYC, Intel Xeon).", "rev-vdW-DF2 relaxation of a slab in our DFT code (84 atoms): 22 s on 16 vCPUs (AMD EPYC).", "rev-vdW-DF2 single point on a slab in our DFT code, with a search for lower electronic states, 3 runs (84 to 97 atoms): 15 to 220 s each on 16 vCPUs (AMD EPYC).", "r²SCAN+rVV10 single point on a slab in our DFT code, with a search for lower electronic states, 2 runs (84 to 97 atoms): 85 to 212 s each on 16 vCPUs (AMD EPYC, Intel Xeon).", "optB88-vdW single point on a slab in our DFT code, with a search for lower electronic states, 2 runs (84 to 97 atoms): 29 to 64 s each on 16 vCPUs (AMD EPYC, Intel Xeon).", "RPBE single point on a slab in our DFT code, with a search for lower electronic states, 2 runs (84 to 97 atoms): 21 to 50 s each on 16 vCPUs (AMD EPYC, Intel Xeon).", "searches for saddles and their ends with a learned potential, and not DFT (97 atoms): 7 s on one shared H100.", "rev-vdW-DF2 force constants of an adsorbate by finite differences in our DFT code, 3 runs (97 atoms): 300 to 848 s each on 16 vCPUs (AMD EPYC, Intel Xeon)."]}